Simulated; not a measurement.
{"subject": "Diffusion of one W adatom on Ta(110) with In in a quarter of its top layer", "series": ["Adatoms on Ta(110) with In in a quarter of its top layer, in which the adatom changes", "W adatoms on Ta(110), with a solute in a quarter of its top layer, in which the solute changes"], "substrate": "The cell has In₄Ta₆₀ and one adatom, in 11.41 × 11.41 Å at 109°, and is 22.5 Å high. It was cut from the bcc crystal (a = 3.294 Å in r²SCAN+rVV10), with close-packed rows along x, and its lowest 32 atoms are held. The added element's arrangement is a chosen model, p(2×2), and wasn't compared with others, such as mixed, clustered or misfitted ones. The clean slab was relaxed in each semilocal method, also from one random shake, which found nothing lower by over 0.02 eV. No other reconstruction was tried, whatever the real face does.", "method": {"r²SCAN+rVV10": "Plane-wave PAW in the DFT code, with a cutoff of 450 eV (the middle of a smooth one), 3 × 3 k-points centred on Γ, Gaussian smearing of 0.15 eV extrapolated to zero, and a dipole correction. Spin is collinear, with a free moment. Each site and saddle is converged to 0.03 eV/Å on DFT's own forces, and each saddle's DFT curvature along its path is negative or nearly zero, unless a doubt says otherwise. Forces had an SCF tolerance of 1e-6 eV an atom, which is looser than the default. Each energy had the default, and the program's search for lower electronic states.", "PBEsol": "Converged in the same way at its own lattice constant (-0.4%), with a cutoff of 420 eV. Its points began at r²SCAN+rVV10's, and it had no search of its own for other sites or paths.", "RPBE": "Converged in the same way at its own lattice constant (+1.4%), with a cutoff of 420 eV. Its points began at r²SCAN+rVV10's, and it had no search of its own for other sites or paths.", "search": "The learned potential PET-MAD-S v1.6.0 and then PET-OMat-S v1.0.0, corrected to this case's 50 r²SCAN+rVV10 points, proposed the structures. From 13 unlike places it found 2 sites and traced 5 paths between sites, and 5 exchanges with one surface atom, of which DFT followed the lowest if it came within about 0.6 eV of the hops. Every energy here is DFT's, but which sites a saddle joins, and the stability of each point in other directions, rest on that corrected potential.", "left_out": "The energies have no zero-point or thermal part, and no spin–orbit coupling. The cell is neutral, and the surface has no defects but those named."}, "known_errors": ["No measurement on a strained, capped, alloyed or partly covered metal was compared. Against 87 measured barriers on flat faces, mostly of metals, r²SCAN+rVV10's median error is 26% (0.08 eV), more often too high than too low, which misses our mark of 20%. Between cases that share an adatom or a substrate and differ by over 0.1 eV, it has the right order in 169 of 186 pairs, with a mean error of 47% of the mean difference. The measurements have errors too, and those of different laboratories sometimes differ severalfold. On the 67 that all three have, the median errors are 25% in r²SCAN+rVV10, 26% in PBEsol and 19% in RPBE.", "Against 26 measured adsorption energies of metal atoms, nearly all on metals, r²SCAN+rVV10's median error is 26% (0.53 eV; always guessing the measured median gives 15%), and it binds too strongly in 21. That misses our mark of 10%.", "A harder search from other starts, begun on another potential, was made for 24 random cases of this sort. It changed none of 31 barriers by over 0.03 eV, and 2 more had a value in only one of the searches. Rearranged structures are only met by chance, and it met one over 0.1 eV below the usual search's lowest in 1 of those cases. In one its lowest site was 1.6 eV (20%) higher.", "In 15 random cases on flat metals, two more layers with a finer k-mesh and more vacuum changed barriers by a mean of 0.01 eV (2% of their mean size) and at most 0.03 eV, and adsorption energies by a mean of 0.04 eV (1% or less of their mean size) and at most 0.14 eV. In 1 case the larger cell gave no barrier. In one more the two cells' lowest sites were unlike structures, 2.8 eV apart.", "In 11 random cases on flat metals, a wider cell changed barriers by a mean of 0.01 eV (3% of their mean size) and at most 0.07 eV, and adsorption energies by a mean of 0.04 eV (1% of their mean size) and at most 0.11 eV. In one more the two cells' lowest sites were unlike structures, 1.1 eV apart."], "meanings": "An adsorption energy is from the clean slab and the free atom, and is negative where the atom binds. A barrier for hopping is the highest saddle on the lowest route that was found from the adatom's lowest site to a copy of it, less that site's energy. A structure counts as rearranged, and not as a site, if an atom of the slab has left its place, or if the adatom lies over 2 Å below where it would touch the slab from above (by covalent radii). In an exchange the adatom takes a surface atom's place, and that atom becomes the adatom. Its barrier also counts from the lowest site.", "doubts": ["Some of these results are doubtful; see the notes after them."], "energies_eV": {"barrier for exchange with a surface atom": {"r²SCAN+rVV10": 0.983, "PBEsol": 1.0, "RPBE": 0.861}, "adsorption energy": {"r²SCAN+rVV10": -5.793, "PBEsol": -6.695, "RPBE": -5.494}, "energy after an exchange, from the adatom's lowest site": {"r²SCAN+rVV10": -2.231}}, "not_found": ["The barrier for hopping in the easiest direction isn't given in r²SCAN+rVV10, PBEsol and RPBE, as r²SCAN+rVV10's lowest route slides a whole endless row of the surface, which only so small a cell allows. That route's top lies 1.65, 1.74 and 1.55 eV above the site."], "agreement_between_methods": ["The adsorption energy spans 1.201 eV among these 3 methods, or 20% of their mean size.", "They agree on the sign of each energy that more than one of them gives."], "rates_per_second": {"about": "At 25, 100, 250 and 400 °C, for crossing one copy of that saddle from the site that its barrier counts from, by transition-state theory with no tunnelling or recrossing. The prefactors haven't been checked against measurements, and an error of 0.1 eV in a barrier changes a rate 49-fold at 25 °C and 5.6-fold at 400 °C.", "exchange with a surface atom": {"prefactor": "6.2e12, 7.8e12, 1.1e13, 1.4e13 (assumed to be kT/h, so these rates may be tenfold off or more)", "r²SCAN+rVV10": "1.5e-4, 4.1e-1, 3.7e3, 6.1e5", "PBEsol": "7.8e-5, 2.4e-1, 2.5e3, 4.6e5", "RPBE": "1.7e-2, 1.8e1, 5.5e4, 5.0e6", "fastest_over_slowest": "2.2e2, 75, 22, 11"}}, "routes_in_r²SCAN+rVV10": {"barrier for exchange with a surface atom": "On the corrected potential the In atom that is pushed out ends 3.6 Å from where the adatom was."}, "sites_and_saddles_in_r²SCAN+rVV10": {"lowest site": {"place": "0.3 Å from a long bridge (the lattice's own site)", "nearest_neighbours_A": "2 Ta at 2.51, 1 Ta at 2.60", "height_over_the_clean_slab's_outermost_atom_A": 1.27, "most_displaced_atom_of_the_slab": "In, by 0.14 Å", "adatom's_Bader_charge_e": -0.57, "adatom's_Hirshfeld_moment_muB": 0.0, "change_in_the_work_function_eV": -0.23, "atoms_around_the_adatom_A": "W 0.00 0.00 0.00; Ta -1.25 -1.20 -1.81; Ta 0.71 1.58 -1.81; Ta 1.67 -1.18 -1.61; In -2.15 1.52 -1.13; Ta -0.25 0.18 -4.06; In 3.58 1.53 -1.29; In -0.25 -3.89 -1.29"}, "saddle of the hop, whose barrier isn't given": {"energy_over_the_lowest_site_eV": 1.65, "nearest_neighbours_A": "1 Ta at 2.36, 1 Ta at 2.57", "height_over_the_clean_slab's_outermost_atom_A": 1.29, "most_displaced_atom_of_the_slab": "In, by 1.06 Å, with its neighbours 1 W at 2.68, 1 Ta at 2.77, 1 Ta at 2.87, 1 Ta at 3.05, 1 Ta at 3.06, 1 Ta at 3.19, 1 Ta at 3.25 Å", "adatom's_Bader_charge_e": -0.43, "adatom's_Hirshfeld_moment_muB": 0.0, "change_in_the_work_function_eV": -0.19, "adatom's_rough_share_of_the_motion_along_the_path": 0.52, "atoms_around_the_adatom_A": "W 0.00 0.00 0.00; Ta 1.08 -0.70 -1.97; Ta -1.90 -0.54 -1.64; In -0.91 2.28 -1.07; Ta 2.06 2.03 -1.72; Ta -0.68 -3.15 -1.74; Ta -0.82 0.90 -3.95; In 2.21 -3.29 -1.25"}, "saddle of the exchange": {"energy_over_the_lowest_site_eV": 0.983, "nearest_neighbours_A": "1 Ta at 2.45, 2 Ta at 2.57", "height_over_the_clean_slab's_outermost_atom_A": 0.87, "most_displaced_atom_of_the_slab": "In, by 1.65 Å, with its neighbours 1 W at 2.71, 2 Ta at 2.89, 1 Ta at 2.92 Å", "adatom's_Bader_charge_e": -0.64, "adatom's_Hirshfeld_moment_muB": 0.0, "change_in_the_work_function_eV": -0.12, "adatom's_rough_share_of_the_motion_along_the_path": 0.25, "atoms_around_the_adatom_A": "W 0.00 0.00 0.00; Ta -1.17 -1.65 -1.38; Ta 1.78 -1.29 -1.33; Ta -1.81 1.25 -1.33; In 1.54 2.19 0.40; Ta 0.03 0.04 -3.36; Ta 3.61 1.35 -1.44; Ta 0.07 3.86 -1.44"}, "end of the exchange": {"energy_over_the_lowest_site_eV": -2.231, "nearest_neighbours_A": "4 Ta at 2.69, 1 Ta at 2.73, 1 Ta at 2.75, 1 In at 2.83", "height_over_the_clean_slab's_outermost_atom_A": -0.5, "most_displaced_atom_of_the_slab": "In, by 2.43 Å, with its neighbours 1 W at 2.83, 1 Ta at 2.87, 2 Ta at 3.13 Å", "place": "in the place of the atom that it pushed out", "adatom's_Bader_charge_e": -0.95, "adatom's_Hirshfeld_moment_muB": 0.0, "change_in_the_work_function_eV": -0.03, "atoms_around_the_adatom_A": "W 0.00 0.00 0.00; Ta -0.86 2.55 0.01; Ta 2.69 0.04 0.01; Ta 0.84 -2.56 0.04; Ta -2.69 -0.07 0.04; Ta 0.94 1.33 -2.19; Ta -0.97 -1.37 -2.18; In -0.95 -1.34 2.31; Ta -1.93 1.33 -2.23; Ta 1.90 -1.37 -2.23; Ta 1.95 2.76 0.09; Ta -1.99 -2.82 0.07"}, "other site 1": {"energy_over_the_lowest_site_eV": 0.124, "place": "0.3 Å from a long bridge (the lattice's own site)", "nearest_neighbours_A": "1 Ta at 2.41, 2 Ta at 2.61", "height_over_the_clean_slab's_outermost_atom_A": 1.08, "most_displaced_atom_of_the_slab": "Ta, by 0.48 Å", "adatom's_Bader_charge_e": -0.57, "adatom's_Hirshfeld_moment_muB": 0.0, "change_in_the_work_function_eV": -0.22, "atoms_around_the_adatom_A": "W 0.00 0.00 0.00; Ta -1.00 -1.42 -1.67; Ta -1.54 1.50 -1.48; Ta 1.93 -0.95 -1.48; In 1.38 1.96 -1.17; Ta 0.19 0.27 -3.71"}}, "clean_surface": {"work_function_eV": {"r²SCAN+rVV10": 4.57, "PBEsol": 4.52, "RPBE": 4.28}, "top_layer's_d_band_centre_from_the_Fermi_level_eV": {"r²SCAN+rVV10": {"Ta": 1.18}}}, "free_atom": {"moment_muB": {"r²SCAN+rVV10": 6.0, "PBEsol": 6.0, "RPBE": 6.0}, "note": "Each is that method's lowest state, while the real atom has 4 unpaired electrons (by ASE's table)."}, "notes_on_the_results": {"doubts": ["At the saddle of the hop an atom far from the adatom has moved by 0.4 Å, so its energy probably depends on the cell's size."]}, "run_times": ["r²SCAN+rVV10 relaxation of a bulk metal in the DFT code (1 atoms): 12 s on 8 vCPUs (AMD EPYC).", "r²SCAN+rVV10 relaxation of a clean slab (64 atoms): 831 s on 16 vCPUs (AMD EPYC).", "search for sites and paths on the learned potential PET-MAD-S v1.6.0 (65 atoms): 261 s on 8 vCPUs (Intel Xeon).", "r²SCAN+rVV10 single points that steer the search in the DFT code, 11 runs (65 atoms): 225 to 979 s each on 16 vCPUs (AMD EPYC, Intel Xeon, Intel Xeon 6975P-C).", "search for sites and paths on the learned potential PET-OMat-S v1.0.0, corrected to the DFT points so far, 6 runs (65 atoms): 302 to 732 s each on 8 vCPUs (AMD EPYC, Intel Xeon).", "r²SCAN+rVV10 points that settle a minimum, and its search for lower states, in the DFT code, 3 runs (65 atoms): 1,255 to 1,927 s each on 16 vCPUs (AMD EPYC, Intel Xeon).", "r²SCAN+rVV10 points that settle a saddle, and its search for lower states, in the DFT code, 5 runs (65 atoms): 2,566 to 5,457 s each on 16 vCPUs (AMD EPYC, AMD EPYC 9755, Intel Xeon).", "r²SCAN+rVV10 single point of a clean slab, with the search for lower states, in the DFT code (64 atoms): 963 s on 16 vCPUs (AMD EPYC).", "r²SCAN+rVV10 states of a free atom in the DFT code (1 atoms): 31 s on 8 vCPUs (AMD EPYC).", "r²SCAN+rVV10 single points for the adatom's vibrations in the DFT code, 2 runs (65 atoms): 471 to 561 s each on 16 vCPUs (AMD EPYC).", "PBEsol relaxation of a bulk metal in the DFT code (1 atoms): 8 s on 8 vCPUs (AMD EPYC).", "PBEsol relaxation of a clean slab, 2 runs (64 atoms): 64 to 1,474 s each on 16 vCPUs (Intel Xeon).", "PBEsol single point of a clean slab, with the search for lower states, in the DFT code (64 atoms): 569 s on 16 vCPUs (Intel Xeon).", "PBEsol states of a free atom in the DFT code (1 atoms): 13 s on 8 vCPUs (AMD EPYC).", "PBEsol points that settle a minimum, and its search for lower states, in the DFT code, 2 runs (65 atoms): 803 to 971 s each on 16 vCPUs (AMD EPYC, Intel Xeon).", "PBEsol points that settle a saddle, and its search for lower states, in the DFT code, 3 runs (65 atoms): 819 to 2,885 s each on 16 vCPUs (Intel Xeon).", "RPBE relaxation of a bulk metal in the DFT code (1 atoms): 9 s on 8 vCPUs (AMD EPYC).", "RPBE relaxation of a clean slab, 2 runs (64 atoms): 52 to 456 s each on 16 vCPUs (AMD EPYC).", "RPBE single point of a clean slab, with the search for lower states, in the DFT code (64 atoms): 601 s on 16 vCPUs (Intel Xeon).", "RPBE states of a free atom in the DFT code (1 atoms): 13 s on 8 vCPUs (AMD EPYC).", "RPBE points that settle a minimum, and its search for lower states, in the DFT code, 2 runs (65 atoms): 824 to 1,326 s each on 16 vCPUs (AMD EPYC, Intel Xeon).", "RPBE points that settle a saddle, and its search for lower states, in the DFT code, 3 runs (65 atoms): 930 to 2,703 s each on 16 vCPUs (AMD EPYC, Intel Xeon)."]}